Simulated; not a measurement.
{"series": "H replaced by F (1/6 for each (1×1) cell), on H-ended (110) faces of the class: group IV", "what_changes": "the material, and with it the slab's cell and thickness", "about": "These values are gathered from the members' own records, and the series may have further members that aren't given here. A pair of members is compared in the methods that have both. The methods disagree on it if two put it in opposite orders, each by more than any stated margin, and it's otherwise too close to tell if one is within that margin. Signs are counted likewise. A percentage is null where the mean size is within the margin. Agreement between methods doesn't show that they're right.", "quantities": [{"quantity": "the mean energy of H(surface) + HF(g) → F(surface) + H₂(g), in eV", "methods_and_checks": ["r²SCAN+rVV10, on the lowest structures that a search on learned potentials and DFT's relaxations found. A mean or a change counts from the starting surface. RPBE, rev-vdW-DF2 and HSE06 are single points on the r²SCAN+rVV10 structures and lattice, and of those only rev-vdW-DF2 has dispersion. The cell keeps the untreated lattice, so a modified layer can be strained. Energies have no zero-point, thermal or spin–orbit terms, and none is a barrier. Against measurements, r²SCAN+rVV10 overbound atoms on metals by a mean 12% of their bonds (28% for halogens), where RPBE erred by 5%, and its shifts of levels were off by 38%. Both missed our marks. No binding energy was checked on a semiconductor."], "members": [{"member": "Ge(110), with one H on each top Ge atom, at 0.7 per nm²", "note": "The added atoms lie on the surface, and break none of its back bonds.", "r²SCAN+rVV10": -0.44, "RPBE": -0.36, "rev-vdW-DF2": -0.46, "HSE06": -0.23}, {"member": "Si(110), with one H on each top Si atom, at 0.8 per nm²", "note": "The added atoms lie on the surface, and break none of its back bonds.", "r²SCAN+rVV10": -1.03, "RPBE": -0.84, "rev-vdW-DF2": -0.99, "HSE06": -0.82}], "agreement": {"margin": 0.03, "all methods": {"on_each_member's_sign": {"agree": 2, "disagree": 0}, "on_each_pair's_order": {"agree": 1, "disagree": 0}}, "RPBE against r²SCAN+rVV10": {"on_each_member's_sign": {"agree": 2, "disagree": 0}, "on_each_pair's_order": {"agree": 1, "disagree": 0}, "mean_difference": 0.135, "mean_absolute_difference_as_percent_of_the_mean_size": 18.4, "mean_absolute_difference_in_changes_between_members_as_percent_of_their_mean_size": 18.6}, "rev-vdW-DF2 against r²SCAN+rVV10": {"on_each_member's_sign": {"agree": 2, "disagree": 0}, "on_each_pair's_order": {"agree": 1, "disagree": 0}, "mean_difference": 0.01, "mean_absolute_difference_as_percent_of_the_mean_size": 4.1, "mean_absolute_difference_in_changes_between_members_as_percent_of_their_mean_size": 10.2}, "HSE06 against r²SCAN+rVV10": {"on_each_member's_sign": {"agree": 2, "disagree": 0}, "on_each_pair's_order": {"agree": 1, "disagree": 0}, "mean_difference": 0.21, "mean_absolute_difference_as_percent_of_the_mean_size": 28.6, "mean_absolute_difference_in_changes_between_members_as_percent_of_their_mean_size": 0.0}}}, {"quantity": "the rise of the vacuum level over the slab's inside, in eV", "methods_and_checks": ["r²SCAN+rVV10, on the lowest structures that a search on learned potentials and DFT's relaxations found. A mean or a change counts from the starting surface. RPBE, rev-vdW-DF2 and HSE06 are single points on the r²SCAN+rVV10 structures and lattice, and of those only rev-vdW-DF2 has dispersion. The cell keeps the untreated lattice, so a modified layer can be strained. Energies have no zero-point, thermal or spin–orbit terms, and none is a barrier. Against measurements, r²SCAN+rVV10 overbound atoms on metals by a mean 12% of their bonds (28% for halogens), where RPBE erred by 5%, and its shifts of levels were off by 38%. Both missed our marks. No binding energy was checked on a semiconductor."], "members": [{"member": "Ge(110), with one H on each top Ge atom, at 0.7 per nm²", "r²SCAN+rVV10": 0.22, "RPBE": 0.21, "rev-vdW-DF2": 0.21, "HSE06": 0.23}, {"member": "Si(110), with one H on each top Si atom, at 0.8 per nm²", "r²SCAN+rVV10": 0.14, "RPBE": 0.14, "rev-vdW-DF2": 0.14, "HSE06": 0.15}], "agreement": {"margin": 0.03, "all methods": {"on_each_member's_sign": {"agree": 2, "disagree": 0}, "on_each_pair's_order": {"agree": 1, "disagree": 0}}, "RPBE against r²SCAN+rVV10": {"on_each_member's_sign": {"agree": 2, "disagree": 0}, "on_each_pair's_order": {"agree": 1, "disagree": 0}, "mean_difference": -0.005, "mean_absolute_difference_as_percent_of_the_mean_size": 2.8, "mean_absolute_difference_in_changes_between_members_as_percent_of_their_mean_size": 12.5}, "rev-vdW-DF2 against r²SCAN+rVV10": {"on_each_member's_sign": {"agree": 2, "disagree": 0}, "on_each_pair's_order": {"agree": 1, "disagree": 0}, "mean_difference": -0.005, "mean_absolute_difference_as_percent_of_the_mean_size": 2.8, "mean_absolute_difference_in_changes_between_members_as_percent_of_their_mean_size": 12.5}, "HSE06 against r²SCAN+rVV10": {"on_each_member's_sign": {"agree": 2, "disagree": 0}, "on_each_pair's_order": {"agree": 1, "disagree": 0}, "mean_difference": 0.01, "mean_absolute_difference_as_percent_of_the_mean_size": 5.6, "mean_absolute_difference_in_changes_between_members_as_percent_of_their_mean_size": 0.0}}}]}